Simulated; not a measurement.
{"material": "P-3m1 Sc₂C(0001) on I4/mmm Pt₂Si(112)", "family": "joints between two conductors", "design": {"substrate": "Pt2Si", "film": "Sc2C", "fit": 1}, "method": "One abrupt interface between two stoichiometric slabs in vacuum, at 0 K, with the film strained to the substrate. Indices are on the axes of each space group's standard setting. Each crystal was relaxed beforehand in r²SCAN+rVV10 in VASP. The learned potential PET-MAD ranked its faces and endings, and with D3 chose the arrangement, and but for magnetic metals and some other magnets set the film's thinning and inner displacements and each slab's far face, which DFT holds as they are. r²SCAN+rVV10 in our DFT code (PAW, 480 eV, dipole correction) relaxed up to 6 Å on each side of the interface, and the same atoms of each slab alone, for up to three pairs of endings. The values are those of the pair with the highest work of separation less the cost of its two cuts, which is the potential's less what the bare slabs gain in DFT.", "check_against_measurements": {"summary": "The works were compared with published values for 30 pairs. The 6 pairs of solid elements, whose values rest on estimated surface energies, were 0.27 J/m² off (root mean square), but the 24 of a metal on a carbide, nitride or boride, mostly measured as liquid drops and then raised by 28% (the median by which the solid metals' calculated surface energies exceed their liquids' measured surface tensions), were 1.3 J/m² too high on average, and their differences hardly beat predicting none (1.15 against 1.26 J/m²). The work functions of 41 faces, nearly all of elements, were 0.31 eV off, and 0.11 eV too low on average. Works between other compounds, and the distance, are unchecked. About a fifth of the library was added after this comparison: most of its magnets, ordered alloys and semimetals, every crystal of over 24 atoms, and those with Pr, Nd or a noble gas.", "properties": {"work of separation": {"bar": "missed, with an error in a change of 1.18 J/m², against a bar of 0.45 and 1.44 for predicting no change", "least_change_taken_as_resolved": "1.45 J/m²"}, "contact potential": {"bar": "missed, with an error in a change of 0.41 eV, against a bar of 0.30 and 0.82 for predicting no change", "least_change_taken_as_resolved": "0.45 eV"}}}, "warnings": ["Nothing tests how far the two crystals would react in time, or whether this interface could be grown. Other faces, endings or oxygen contents can give very different values."], "caution": "Some of these results are doubtful; see the notes after them.", "substrate": {"formula": "Pt2Si", "space_group": "I4/mmm", "lattice_lengths_A": [3.938, 3.938, 5.954], "face": "(112)", "cells_in_the_ending": 1, "outer_planes_before_relaxing": "Pt₂Si, Pt₂Si at 2.0 Å", "on_the_relaxed_bare_face": "each element's outermost atom lies at a depth of 0.0 Å for Si and 0.1 Å for Pt", "bare_work_function_eV": 5.33}, "film": {"formula": "Sc2C", "space_group": "P-3m1", "lattice_lengths_A": [3.322, 3.322, 5.645], "face": "(0001)", "cells_in_the_ending": 1, "outer_planes_before_relaxing": "Sc, C at 1.2 Å, Sc at 2.5 Å", "on_the_relaxed_bare_face": "each element's outermost atom lies at a depth of 0.0 Å for Sc and 1.1 Å for C", "note": "The lattice lengths are the unstrained crystal's, and the bare levels the strained film's.", "bare_work_function_eV": 4.25}, "fit": "12 cells of Sc₂C(0001) on 5 of Pt₂Si(112), with [1-210] along [20-1], in 113.5 Å² and 198 atoms; the film is strained by +1.2% and −2.2% in the plane and +0.4% along its normal", "values": {"work_of_separation_J_per_m2": 4.02, "shortest_distance_across_A": 2.65, "contact_potential_eV": -1.08}, "standard_errors": {}, "definitions": {"work_of_separation_J_per_m2": "The energy to part the interface into two relaxed slabs, with the film still strained.", "shortest_distance_across_A": "The shortest distance between an atom of the substrate and one of the film.", "contact_potential_eV": "The film's work function less the substrate's, on the bare faces that join."}, "search": ["the learned potential PET-MAD, with D3's dispersion, relaxed 32 placings, and has a work of separation of 4.04 J/m² for this one", "Pt₂Si ends, before relaxing and in one cell of its face, in Pt₂Si, Pt₂Si at 2.0 Å", "Sc₂C ends, before relaxing and in one cell of its face, in Sc, C at 1.2 Å, Sc at 2.5 Å"], "other_endings": [], "bonding": "shortest distance across 2.65 Å (Sc–Pt, the film's atom first); contacts within 1.17 times their covalent radii and 0.7 Å of both atoms' shortest: Sc–Pt 19.4 per nm² at 2.65–3.34 Å, Sc–Si 8.8 per nm² at 2.73–3.25 Å", "structure": {"cell_A": [[-8.153, 5.569, 0.0], [-4.076, -11.138, 0.0], [0.0, 0.0, 40.32]], "symbols": "Pt Pt Si Pt Pt Si Pt Pt Si Pt Pt Si Pt Pt Si Pt Pt Si Pt Pt Si Pt Pt Si Pt Pt Si Pt Pt Si Pt Pt Si Pt Pt Si Pt Pt Si Pt Pt Si Pt Pt Si Pt Pt Si Pt Pt Si Pt Pt Si Pt Pt Si Pt Pt Si Pt Pt Si Pt Pt Si Pt Pt Si Pt Pt Si Pt Pt Si Pt Pt Si Pt Pt Si Pt Pt Si Pt Pt Si Pt Pt Si Sc C Sc Sc C Sc Sc C Sc Sc C Sc Sc C Sc Sc C Sc Sc C Sc Sc C Sc Sc C Sc Sc C Sc Sc C Sc Sc C Sc Sc C Sc Sc C Sc Sc C Sc Sc C Sc Sc C Sc Sc C Sc Sc C Sc Sc C Sc Sc C Sc Sc C Sc Sc C Sc Sc C Sc Sc C Sc Sc C Sc Sc C Sc Sc C Sc Sc C Sc Sc C Sc Sc C Sc Sc C Sc Sc C Sc Sc C Sc Sc C Sc Sc C Sc", "substrate_atoms": 90, "positions_from_the_learned_potential_A": [[-7.78, -4.14, 7.28], [-7.78, -1.43, 7.28], [-5.74, -2.78, 7.17], [-5.75, -1.38, 9.24], [-5.75, -4.18, 9.24], [-7.79, -5.57, 9.17], [-7.82, -4.18, 11.23], [-7.82, -1.39, 11.23], [-5.78, -2.78, 11.23], [-5.78, -1.39, 13.25], [-5.75, -4.17, 13.23], [-7.83, -5.57, 13.18], [-7.83, -4.13, 15.08], [-7.85, -1.4, 15.21], [-5.78, -2.75, 15.32], [-5.83, -1.39, 17.34], [-5.9, -4.17, 17.27], [-7.83, -5.57, 16.96], [-7.78, 1.43, 7.28], [-7.78, 4.14, 7.28], [-5.74, 2.79, 7.17], [-9.83, -6.95, 9.24], [-5.75, 1.39, 9.24], [-7.79, 0.0, 9.17], [-7.82, 1.39, 11.23], [-7.82, 4.18, 11.23], [-5.78, 2.79, 11.23], [-9.92, -6.98, 13.24], [-5.81, 1.39, 13.26], [-7.83, 0.02, 13.26], [-7.85, 1.39, 15.31], [-7.83, 4.18, 15.36], [-5.81, 2.76, 15.36], [-9.73, -6.99, 17.36], [-5.78, 1.33, 17.38], [-7.9, -0.12, 17.26], [-3.7, -4.14, 7.28], [-3.7, -1.43, 7.28], [-1.66, -2.78, 7.17], [-1.67, -1.38, 9.24], [-1.67, -4.18, 9.24], [-3.71, -5.57, 9.17], [-3.74, -4.18, 11.23], [-3.74, -1.39, 11.23], [-1.71, -2.78, 11.23], [-1.7, -1.41, 13.27], [-1.71, -4.16, 13.27], [-3.73, -5.55, 13.26], [-3.75, -4.17, 15.29], [-3.74, -1.39, 15.27], [-1.71, -2.78, 15.39], [-1.73, -1.31, 17.4], [-1.75, -4.24, 17.4], [-3.8, -5.6, 17.29], [-3.7, 1.43, 7.28], [-7.78, -6.99, 7.28], [-5.74, -8.35, 7.17], [-5.75, -6.95, 9.24], [-5.75, -9.75, 9.24], [-3.71, 0.0, 9.17], [-3.74, 1.39, 11.23], [-7.82, -6.96, 11.23], [-5.78, -8.35, 11.23], [-5.76, -6.96, 13.21], [-5.77, -9.76, 13.23], [-3.75, -0.01, 13.24], [-3.75, 1.4, 15.2], [-7.84, -7.01, 15.08], [-5.78, -8.35, 15.26], [-5.86, -6.87, 17.19], [-5.81, -9.63, 17.34], [-3.72, 0.1, 17.21], [-3.7, -9.71, 7.28], [-3.7, -6.99, 7.28], [-9.82, -2.78, 7.17], [-9.83, -1.38, 9.24], [-9.82, -4.18, 9.24], [-11.87, -5.57, 9.17], [-3.74, -9.75, 11.23], [-3.74, -6.96, 11.23], [-9.86, -2.78, 11.23], [-9.87, -1.39, 13.23], [-9.91, -4.19, 13.22], [-11.92, -5.59, 13.28], [-3.76, -9.75, 15.29], [-3.75, -6.97, 15.25], [-9.88, -2.81, 15.27], [-9.92, -1.48, 17.32], [-9.78, -4.24, 17.24], [-11.88, -5.51, 17.37], [-7.7, -1.97, 33.15], [-5.78, -2.12, 31.97], [-6.58, -0.41, 30.71], [-8.32, -0.63, 27.75], [-6.39, -0.78, 26.51], [-7.18, 0.92, 25.27], [-8.29, -0.66, 22.13], [-6.4, -0.78, 20.92], [-7.18, 0.96, 19.73], [-7.36, 1.28, 33.15], [-5.44, 1.13, 31.97], [-6.24, 2.84, 30.71], [-7.98, 2.62, 27.75], [-6.05, 2.47, 26.51], [-6.85, 4.17, 25.27], [-7.95, 2.63, 22.2], [-6.05, 2.48, 20.94], [-6.87, 4.19, 19.73], [-7.02, 4.53, 33.15], [-9.18, -6.76, 31.97], [-9.97, -5.05, 30.71], [-11.71, -5.27, 27.75], [-9.79, -5.42, 26.51], [-10.58, -3.72, 25.27], [-11.7, -5.25, 22.17], [-9.8, -5.4, 20.94], [-10.61, -3.67, 19.68], [-10.76, -3.36, 33.15], [-8.84, -3.51, 31.97], [-9.63, -1.8, 30.71], [-3.22, -7.59, 27.75], [-9.45, -2.17, 26.51], [-10.24, -0.47, 25.27], [-3.21, -7.59, 22.13], [-9.44, -2.17, 20.93], [-10.2, -0.4, 19.75], [-2.27, -5.68, 33.15], [-8.5, -0.26, 31.97], [-9.29, 1.45, 30.71], [-2.88, -4.34, 27.75], [-9.11, 1.08, 26.51], [-1.75, -2.79, 25.27], [-2.89, -4.34, 22.17], [-9.1, 1.1, 21.04], [-1.74, -2.77, 19.74], [-1.93, -2.43, 33.15], [-8.16, 2.99, 31.97], [-0.8, -0.87, 30.71], [-2.54, -1.09, 27.75], [-0.62, -1.24, 26.51], [-1.41, 0.46, 25.27], [-2.57, -1.09, 22.17], [-0.62, -1.25, 21.04], [-1.41, 0.41, 19.74], [-1.59, 0.82, 33.15], [-11.9, -4.9, 31.97], [-4.54, -8.76, 30.71], [-6.28, -8.98, 27.75], [-4.35, -9.13, 26.51], [-5.15, -7.43, 25.27], [-6.31, -8.98, 22.11], [-4.36, -9.14, 20.95], [-5.14, -7.48, 19.65], [-5.33, -7.07, 33.15], [-3.4, -7.22, 31.97], [-4.2, -5.51, 30.71], [-5.94, -5.73, 27.75], [-4.01, -5.89, 26.51], [-4.81, -4.18, 25.27], [-5.96, -5.75, 22.09], [-4.02, -5.89, 20.92], [-4.79, -4.17, 19.69], [-4.99, -3.82, 33.15], [-3.07, -3.98, 31.97], [-3.86, -2.27, 30.71], [-5.6, -2.48, 27.75], [-3.67, -2.64, 26.51], [-4.47, -0.93, 25.27], [-5.63, -2.5, 22.11], [-3.68, -2.64, 20.92], [-4.48, -0.94, 19.7], [-4.65, -0.58, 33.15], [-2.73, -0.73, 31.97], [-3.52, 0.98, 30.71], [-5.26, 0.77, 27.75], [-3.33, 0.61, 26.51], [-4.13, 2.32, 25.27], [-5.25, 0.77, 22.11], [-3.36, 0.62, 20.91], [-4.13, 2.32, 19.5], [-4.31, 2.67, 33.15], [-6.46, -8.62, 31.97], [-7.26, -6.91, 30.71], [-9.0, -7.12, 27.75], [-7.07, -7.28, 26.51], [-7.86, -5.57, 25.27], [-8.97, -7.13, 22.1], [-7.07, -7.29, 20.84], [-7.89, -5.57, 19.65], [-8.04, -5.22, 33.15], [-6.12, -5.37, 31.97], [-6.92, -3.66, 30.71], [-8.66, -3.88, 27.75], [-6.73, -4.03, 26.51], [-7.52, -2.32, 25.27], [-8.64, -3.86, 22.1], [-6.74, -4.02, 20.87], [-7.54, -2.32, 19.5]], "relaxed_positions_A": [[-7.78, -4.14, 7.28], [-7.78, -1.43, 7.28], [-5.74, -2.78, 7.17], [-5.75, -1.38, 9.24], [-5.75, -4.18, 9.24], [-7.79, -5.57, 9.17], [-7.82, -4.18, 11.23], [-7.82, -1.39, 11.23], [-5.78, -2.78, 11.23], [-5.79, -1.39, 13.24], [-5.75, -4.16, 13.23], [-7.83, -5.57, 13.17], [-7.81, -4.13, 15.08], [-7.85, -1.4, 15.21], [-5.77, -2.75, 15.32], [-5.82, -1.38, 17.35], [-5.89, -4.16, 17.27], [-7.82, -5.57, 16.96], [-7.78, 1.43, 7.28], [-7.78, 4.14, 7.28], [-5.74, 2.79, 7.17], [-9.83, -6.95, 9.24], [-5.75, 1.39, 9.24], [-7.79, 0.0, 9.17], [-7.82, 1.39, 11.23], [-7.82, 4.18, 11.23], [-5.78, 2.79, 11.23], [-9.91, -6.97, 13.25], [-5.81, 1.4, 13.25], [-7.83, 0.02, 13.26], [-7.84, 1.39, 15.32], [-7.83, 4.2, 15.38], [-5.82, 2.77, 15.36], [-9.71, -6.99, 17.37], [-5.77, 1.34, 17.37], [-7.9, -0.13, 17.26], [-3.7, -4.14, 7.28], [-3.7, -1.43, 7.28], [-1.66, -2.78, 7.17], [-1.67, -1.38, 9.24], [-1.67, -4.18, 9.24], [-3.71, -5.57, 9.17], [-3.74, -4.18, 11.23], [-3.74, -1.39, 11.23], [-1.71, -2.78, 11.23], [-1.7, -1.4, 13.28], [-1.7, -4.16, 13.28], [-3.73, -5.55, 13.26], [-3.74, -4.16, 15.29], [-3.74, -1.38, 15.26], [-1.7, -2.76, 15.4], [-1.76, -1.3, 17.41], [-1.73, -4.22, 17.41], [-3.78, -5.58, 17.31], [-3.7, 1.43, 7.28], [-7.78, -6.99, 7.28], [-5.74, -8.35, 7.17], [-5.75, -6.95, 9.24], [-5.75, -9.75, 9.24], [-3.71, 0.0, 9.17], [-3.74, 1.39, 11.23], [-7.82, -6.96, 11.23], [-5.78, -8.35, 11.23], [-5.75, -6.95, 13.21], [-5.77, -9.75, 13.24], [-3.75, -0.01, 13.24], [-3.76, 1.42, 15.18], [-7.84, -7.0, 15.08], [-5.77, -8.35, 15.26], [-5.85, -6.86, 17.2], [-5.85, -9.61, 17.35], [-3.71, 0.11, 17.19], [-3.7, -9.71, 7.28], [-3.7, -6.99, 7.28], [-9.82, -2.78, 7.17], [-9.83, -1.38, 9.24], [-9.82, -4.18, 9.24], [-11.87, -5.57, 9.17], [-3.74, -9.75, 11.23], [-3.74, -6.96, 11.23], [-9.86, -2.78, 11.23], [-9.87, -1.39, 13.24], [-9.91, -4.19, 13.22], [-11.92, -5.59, 13.3], [-3.75, -9.76, 15.31], [-3.74, -6.96, 15.25], [-9.89, -2.81, 15.27], [-9.9, -1.48, 17.33], [-9.75, -4.25, 17.26], [-11.89, -5.47, 17.45], [-6.95, -3.56, 33.08], [-5.03, -3.71, 31.9], [-5.83, -2.0, 30.63], [-7.57, -2.22, 27.67], [-5.64, -2.37, 26.44], [-6.43, -0.67, 25.2], [-8.29, -0.63, 22.15], [-6.4, -0.76, 20.91], [-7.18, 0.99, 19.74], [-6.61, -0.31, 33.08], [-4.69, -0.46, 31.9], [-5.49, 1.25, 30.63], [-7.23, 1.03, 27.67], [-5.3, 0.87, 26.44], [-6.1, 2.58, 25.2], [-7.96, 2.65, 22.22], [-6.06, 2.51, 20.94], [-6.87, 4.22, 19.73], [-6.27, 2.94, 33.08], [-8.43, -8.35, 31.9], [-9.22, -6.64, 30.63], [-10.96, -6.86, 27.67], [-9.04, -7.01, 26.44], [-9.83, -5.31, 25.2], [-11.7, -5.23, 22.18], [-9.78, -5.38, 20.95], [-10.61, -3.67, 19.69], [-10.01, -4.95, 33.08], [-8.09, -5.1, 31.9], [-8.88, -3.39, 30.63], [-2.47, -9.18, 27.67], [-8.7, -3.77, 26.44], [-9.49, -2.06, 25.2], [-3.21, -7.56, 22.17], [-9.45, -2.14, 20.94], [-10.21, -0.38, 19.76], [-1.52, -7.27, 33.08], [-7.75, -1.86, 31.9], [-8.54, -0.15, 30.63], [-2.13, -5.93, 27.67], [-8.36, -0.52, 26.44], [-1.0, -4.38, 25.2], [-2.89, -4.31, 22.2], [-9.1, 1.13, 21.04], [-1.75, -2.75, 19.77], [-1.18, -4.03, 33.08], [-7.41, 1.39, 31.9], [-0.05, -2.47, 30.63], [-1.79, -2.68, 27.67], [0.13, -2.84, 26.44], [-0.66, -1.13, 25.2], [-2.56, -1.05, 22.19], [-0.62, -1.23, 21.06], [-1.39, 0.44, 19.75], [-0.84, -0.78, 33.08], [-11.15, -6.5, 31.9], [-3.79, -10.36, 30.63], [-5.53, -10.57, 27.67], [-3.6, -10.73, 26.44], [-4.4, -9.02, 25.2], [-6.31, -8.95, 22.13], [-4.36, -9.09, 20.97], [-5.14, -7.45, 19.68], [-4.58, -8.67, 33.08], [-2.65, -8.82, 31.9], [-3.45, -7.11, 30.63], [-5.19, -7.32, 27.67], [-3.26, -7.48, 26.44], [-4.06, -5.77, 25.2], [-5.95, -5.71, 22.12], [-4.02, -5.86, 20.94], [-4.78, -4.14, 19.7], [-4.24, -5.42, 33.08], [-2.32, -5.57, 31.9], [-3.11, -3.86, 30.63], [-4.85, -4.08, 27.67], [-2.92, -4.23, 26.44], [-3.72, -2.53, 25.2], [-5.64, -2.46, 22.13], [-3.68, -2.61, 20.93], [-4.49, -0.92, 19.71], [-3.9, -2.17, 33.08], [-1.98, -2.32, 31.9], [-2.77, -0.61, 30.63], [-4.51, -0.83, 27.67], [-2.58, -0.98, 26.44], [-3.38, 0.72, 25.2], [-5.25, 0.8, 22.13], [-3.36, 0.65, 20.91], [-4.12, 2.36, 19.5], [-3.56, 1.08, 33.08], [-5.71, -10.21, 31.9], [-6.51, -8.5, 30.63], [-8.25, -8.72, 27.67], [-6.32, -8.87, 26.44], [-7.11, -7.17, 25.2], [-8.97, -7.11, 22.12], [-7.07, -7.25, 20.86], [-7.89, -5.54, 19.68], [-7.29, -6.81, 33.08], [-5.37, -6.96, 31.9], [-6.17, -5.25, 30.63], [-7.91, -5.47, 27.67], [-5.98, -5.62, 26.44], [-6.77, -3.92, 25.2], [-8.64, -3.84, 22.12], [-6.74, -4.0, 20.88], [-7.54, -2.31, 19.51]], "largest_force_eV_per_A": 0.073}, "notes_on_the_results": {"warnings": ["The joined cell has rearranged, moving an atom of Sc in Sc₂C by 1.8 Å, and another search could end elsewhere."]}, "run_times": ["structure search with the learned potential PET-MAD and D3 (198 atoms): 360 s on 16 vCPUs (AMD EPYC).", "r²SCAN+rVV10 relaxation of a slab in our DFT code, 2 runs (90 to 198 atoms): 92 to 1,565 s each on 16 vCPUs (AMD EPYC, Intel Xeon).", "r²SCAN+rVV10 single point of a slab in our DFT code (198 atoms): 540 s on 60 vCPUs (Intel Xeon).", "r²SCAN+rVV10 single point of a slab in our DFT code (90 atoms): 224 s on 16 vCPUs (Intel Xeon).", "r²SCAN+rVV10 relaxation of a slab in our DFT code (108 atoms): 636 s on 16 vCPUs (AMD EPYC).", "r²SCAN+rVV10 single point of a slab in our DFT code (108 atoms): 330 s on 16 vCPUs (AMD EPYC)."]}